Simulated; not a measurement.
{"formula": "PbZr3O8", "space_group": "I-42m", "property": "Pockels effect", "method": {"name": "r²SCAN perturbation theory for χ⁽²⁾, the Raman tensors, the Born charges and the vibrations at Γ, in a clamped cell at 0 K and at low optical frequency", "program": "The DFT code, with our own scripts for combining those by Veithen, Gonze and Ghosez's formula", "known_error": "In our tests on ten bulk crystals with gaps over 1.5 eV in r²SCAN, a main entry was typically 16% from the measured one and 0.6 to 1.3 times it, but three or four times off against films of AlN and GaN, and other entries were rougher."}, "notes": ["r is in Voigt's notation, with x, y and z along a, b and c. Symmetry gives the entries that aren't listed, and all change sign in the inverted crystal.", "Each largest value is over all polarisations of the light and directions of the field. The field's sense, which isn't given, is the one that makes r positive, and its parts' signs follow that.", "A field E changes the refractive index n by −n³rE/2.", "A direction in square brackets is a lattice vector's.", "The values leave out spin–orbit coupling.", "The remaining notes are on the crystal's structure and ground state.", "The gap in r²SCAN is typically 20 to 30% too narrow, by our tests."], "values": {"largest_r_pm_per_V": 3.7, "largest_n3r_pm_per_V": 46.4, "largest_n3r_over_the_permittivity_along_the_field_pm_per_V": 1.12, "of_the_largest_r": {"light_polarised": "at θ = 47° from z and φ = 45° from x", "field": "at θ = 74° from z and φ = 45° from x", "electrons_part_pm_per_V": 0.21, "ions_part_pm_per_V": 3.49, "clamped_permittivity_along_the_field": 93.6, "vibrations_that_give_most": [{"frequency_cm-1": 73, "part_pm_per_V": 2.72, "kinetic_energy": "83% on O and 15% on Pb"}, {"frequency_cm-1": 486, "part_pm_per_V": 0.88, "kinetic_energy": "92% on O"}]}, "of_the_largest_n3r_over_the_permittivity": {"light_polarised": "along [110]", "field": "along c", "refractive_index": 2.396, "r_pm_per_V": 1.93, "electrons_part_pm_per_V": 0.17, "ions_part_pm_per_V": 1.77, "clamped_permittivity_along_the_field": 23.8, "vibrations_that_give_most": [{"frequency_cm-1": 251, "part_pm_per_V": 0.96, "kinetic_energy": "62% on Zr and 38% on O"}, {"frequency_cm-1": 342, "part_pm_per_V": 0.65, "kinetic_energy": "81% on O and 16% on Zr"}]}, "r_pm_per_V": {"r41": 3.56, "r63": 1.93}, "electrons_parts_pm_per_V": {"r41": 0.19, "r63": 0.17}, "ions_parts_pm_per_V": {"r41": 3.37, "r63": 1.77}, "refractive_indices_for_light_polarised": {"across c": 2.396, "along c": 2.239}}, "structure": {"cell": {"a": 5.143, "c": 10.653}, "sites": [["Pb", "2a", 0, 0, 0], ["Zr", "2b", 0, 0, 0.5], ["Zr", "4d", 0, 0.5, 0.25], ["O", "8i", 0.2284, 0.2284, 0.3429], ["O", "8i", 0.2474, 0.2474, 0.0982]], "relaxed_in": "r²SCAN", "starting_structure": "a guess, made by putting other elements into another crystal's structure, and relaxing or resizing it with learned potentials"}, "ground_state": {"method": "r²SCAN", "program": "dft", "energy_above_hull_meV_per_atom": 45, "magnetic_order": "none"}, "notes_on_the_results": {"notes": ["The electrons' response keeps r²SCAN's own gap, which is about 2.7 eV on its k-mesh, though a mesh can miss the band edges. The cell is clamped, as above its acoustic resonances, so the part that a piezoelectric strain adds is left out.", "An assumed error of 0.06 eV/Å² in the force constants could change the largest r by about 0.46 pm/V.", "The product n³r is largest for about the same light and field as r."]}, "run_times": {"this_property": ["r²SCAN DFPT Raman tensors and χ⁽²⁾ with their ground state (12 atoms, 5×5×5 k-mesh, further k-points of its own for the field's response): 81 s on 16 vCPUs (AMD EPYC).", "r²SCAN DFPT Γ-point phonons, permittivity and Born charges with their ground state (12 atoms, 147 k-points, further k-points of its own for the field's response): 35 s on 16 vCPUs (AMD EPYC).", "Together these used 31 vCPU-minutes."]}}